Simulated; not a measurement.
{"step": "Rh(EtCp)(chd)* → Rh(cyclo[CH2CHCHCHCHCH])(EtCp)* + H*", "covered_by": "CO*, 13 in the cell, or 7.3 a nm²", "abbreviations": {"EtCp": "ethylcyclopentadienyl, C7H9", "chd": "1,3-cyclohexadiene, C6H8"}, "face": "Rh(211)", "about": "Part of a network of reactions for the thermal atomic layer deposition of Rh on itself. The slab was cut from the crystal at rev-vdW-DF2's lattice (a = 3.811 Å), and is 8.4 Å thick, with its lowest 50% of atoms held. It has (111) terraces three atoms wide, between (100) steps. In rev-vdW-DF2's tests of this slab with Cl, CO and an adatom, a finer k-mesh than the energies' moved an energy of adsorption by up to 0.02 eV (1.3%), a wider cell (where the site was the same) by 0.006 eV (0.4%), and more held layers by 0.03 eV (1.7%), where the percentages are of those energies' mean size. The clean slab has no moment in rev-vdW-DF2, but r²SCAN+rVV10 has a magnetic state that is 2 meV an atom lower, which isn't used.", "method": "Plane-wave PAW DFT in our DFT code. rev-vdW-DF2 made the structures and vibrations, from starts that learned potentials proposed, and r²SCAN+rVV10, optB88-vdW and RPBE are single points on those structures. optB88-vdW is close kin to rev-vdW-DF2, so their agreement shows little. RPBE has no dispersion, so it binds large fragments too weakly, to the slab and to each other. A star marks what is adsorbed. Energies are electronic, with no zero-point energy unless they say so. PET-MAD ran with D3 dispersion. The slab is Rh120, with its lowest 60 atoms held, in a cell of 1.78 nm² by 27.5 Å, with a dipole correction. Its k-mesh is 2×2 shifted for structures and 2×2 shifted for energies, which are extrapolated from a Gaussian smearing of 0.2 eV. Each energy had a search for lower electronic states. rev-vdW-DF2's also tested for a magnet, and the other methods have spin only where it found one. In a bond or a structure the slab's atoms are marked (s) and the layer's (l), and z is from the slab's highest atom under the layer alone. Atoms count as bonded within 1.22 times the sum of their covalent radii plus 0.1 Å, and hollows of different stacking aren't told apart. Wavenumbers are with the slab held still, so by the reduced mass the stretch of a bond to one of its atoms is too low, by up to about half where that atom is much the lighter. The layer is held still too, so the stretch of a heavy atom's bond to one of its light atoms can be several times too low. The layer's copies are spectators, and whatever the equation names is added to them. Every structure has that same count, which stay whole on the slab but are arranged anew, and its energy is taken against the layer alone, as its own search arranged it, which needn't be the lowest way. What is added can squeeze the spectators into the rest of a small cell, which can cost more than on a wide face at this coverage. Only a metal atom that is added, bare or in a complex, may bond to spectators, and not if one of its ligands is their like. Any other bond to one counts as another species, and so as another step. Whether such a layer would form, or last at a process's temperature, isn't tested here. Each reactant and product is at its lowest found, in a cell of its own with the whole layer. But Rh(EtCp)(chd)* was sought by landing the free molecule, so a lower form may lie behind a barrier. A path may pass through such a form, and the values still count from the given one.", "the_layer_alone_in_rev-vdW-DF2": {"copies_by_their_bonds": {"C to 2 Rh": 9, "C to 3 Rh": 4}}, "search": "The learned potential PET-MAD began 18 scans and 40 guesses with the bonds half made, tried tops in 112 further arrangements of the spectators, and refined the lowest. Another search began from a low pose of Rh(EtCp)(chd)* that DFT had relaxed, and DFT also tried pulling that apart. DFT tried only the lowest few paths, and a lower one may exist. Moves between sites, of the spectators too, are taken to be faster than the step.", "known_errors": ["Against 15 barriers of small molecules on Ru, Rh, Ir and NiAl, derived from measurements (three are those of functionals that match molecular beams, one of them RPBE), the mean absolute error was 0.41 eV (46% of the mean size) in rev-vdW-DF2, 0.50 (55%) in r²SCAN+rVV10, 0.35 (39%) in optB88-vdW and 0.16 (18%) in RPBE. On average rev-vdW-DF2 put the 7 from the gas 0.56 eV (77%) too low, the 5 splittings on the surface 0.29 eV (31%) too low and the 3 recombinations 0.28 eV (22%) too high. In rev-vdW-DF2, 29 differences between them of over 0.2 eV (0.87 on average) were 58% off, and 86% had the right sign. So rev-vdW-DF2 missed our pass mark (0.2 eV and 25%, with differences under 50% off and 85% right in sign). RPBE met it. Trends between faces are barely tested. No measured case had a halogen, a precursor or a large ligand, or was on Mo or a silicide.", "In all 26 whole reactions that were checked against tabulated enthalpies (of metal halides, carbonyls and RuO₄), all four methods put the way from the gaseous precursor to the film too far uphill, by a mean 1.6 to 1.9 eV a molecule (47% to 57% of the mean size). Their spread doesn't show this error, and how it's shared among the steps is unknown.", "That check is of clean faces. Among spectators only two values were checked, water's binding among O on Ru and CO's barrier to burning among O on Rh (with 0.44 of a layer, against the measured 0.5), and the mean absolute error was 0.18 eV (20% of the mean size) in rev-vdW-DF2, 0.33 (37%) in r²SCAN+rVV10, 0.18 (21%) in optB88-vdW and 0.27 (30%) in RPBE. These are too few for a pass.", "A lower arrangement may exist. A fragment that is no step's reactant has seldom had such a start.", "Of 161 random states and tops on covered faces, a search twice as long from another seed found one lower by over 0.1 eV for 29 (18%), by 1.12 eV at most, and only a higher one for 25. It found one for 1 of the 2 that had none.", "In 14 random cases with no spin in the narrower cells, VASP's r²SCAN+rVV10 gave the saddles' heights over their two ends within 0.008 eV of this program's on average (1.0% of their mean size), and 0.04 eV at worst."], "outcome": "The top is a saddle that was converged on DFT's forces, with a negative curvature along its mode. DFT relaxations from its two sides gave the structures before and after it. Those could stop at 0.05 eV/Å, so either may be a shelf and no true minimum.", "top_above_the_reactants_eV": {"covered": {"rev-vdW-DF2": 1.41, "r²SCAN+rVV10": 1.49, "optB88-vdW": 1.47, "RPBE": 1.72, "range": "0.31 eV, 20% of their mean size (0.08 eV without RPBE)"}, "clean": {"rev-vdW-DF2": 0.55, "r²SCAN+rVV10": 0.56, "optB88-vdW": 0.63, "RPBE": 0.62}}, "top_above_the_free_molecule_eV": {"covered": {"rev-vdW-DF2": -1.3, "r²SCAN+rVV10": -1.74, "optB88-vdW": -1.36, "RPBE": 2.68, "range": "4.42 eV, 250% of their mean size (0.44 eV without RPBE)", "signs": "differ, but only by RPBE's"}, "clean": {"rev-vdW-DF2": -3.08, "r²SCAN+rVV10": -3.68, "optB88-vdW": -2.93, "RPBE": 0.18}}, "rise_of_the_top_from_the_clean_face_eV": {"rev-vdW-DF2": 1.78, "r²SCAN+rVV10": 1.94, "optB88-vdW": 1.57, "RPBE": 2.51, "range": "0.94 eV, 48% of their mean size (0.37 eV without RPBE)", "signs": "agree"}, "entrance": "PET-MAD pressed the molecule through the layer onto the slab and lifted it off in several ways, and DFT relaxed only the highest point of the lowest one or two, with the height of its centre held and springs that keep its bonds from stretching far, which can raise it. A point whose layer then moved by over 0.8 Å is passed over, so the easiest way in may be lower. It lay 4.6 Å from the slab, and at -0.36 eV against the free molecule in rev-vdW-DF2. So no clear barrier over the gas was seen, but the potential may hide one further in. The layer moved by up to 0.3 Å in that relaxation, so a point further in may lie higher.", "rates": {"about": "By transition-state theory, at kT/h over the highest in free energy of the top and the two sides, with no tunnelling, diffusion or count of equivalent paths. Where two fragments meet, a constant is per site, and is to be multiplied by both coverages. The adsorbate's atoms vibrate harmonically on a rigid slab, with imaginary modes and those under 50 cm⁻¹ raised to that, which understates the entropy of what is loosely bound. They leave out the layer's own vibrations and the entropy of its arrangements. The products apart have no energy here, so no rise to them is counted.", "°C": [200, 300, 400], "forward": {"rev-vdW-DF2_zero_point_change_to_the_top_eV": -0.18, "rev-vdW-DF2_prefactor_over_the_top_at_300_°C_per_s": "2.3e+12", "log10_rate_constant_per_s": {"rev-vdW-DF2": [-0.7, 1.6, 3.3], "r²SCAN+rVV10": [-1.6, 0.9, 2.6], "optB88-vdW": [-1.4, 1.1, 2.8], "RPBE": [-4.1, -1.1, 0.9], "range": [3.4, 2.7, 2.4], "range_without_RPBE": [0.9, 0.7, 0.7]}}, "from_the_gas": {"about": "Of an ideal gas that is trapped at every collision, and then either leaves or takes this step, on 15 sites a nm². It assumes a free way to where the path begins, which may be a ready hole in the layer, so the real chance may be orders of magnitude lower.", "collisions_per_site_and_s_at_10_Pa": [4900.0, 4400.0, 4100.0], "log10_chance_per_collision_if_the_way_in_is_free": {"rev-vdW-DF2": [0.0, 0.0, 0.0], "r²SCAN+rVV10": [0.0, 0.0, 0.0], "optB88-vdW": [0.0, 0.0, 0.0], "RPBE": [-33.8, -28.9, -25.4], "range": [33.8, 28.9, 25.4], "range_without_RPBE": [0.0, 0.0, 0.0]}}}, "in_rev-vdW-DF2": {"apart": {"Rh(EtCp)(chd)*": "Rh to 3 Rh; C to 1 Rh (×3)"}, "along_the_path": {"before": {"eV_against_the_top_on_the_structures_mesh": -1.08, "parting_C27–H29_Å": 1.11, "bonded": "Rh to 3 Rh; C to 1 Rh (×3)"}, "top": {"eV_against_the_top_on_the_structures_mesh": 0.0, "parting_C27–H29_Å": 1.76, "bonded": "Rh to 3 Rh; C to 1 Rh (×3); H to 1 Rh"}, "after": {"eV_against_the_top_on_the_structures_mesh": -0.84, "parting_C27–H29_Å": 2.8, "bonded": "Rh to 3 Rh; C to 1 Rh (×3); H to 2 Rh"}}, "at_the_top": {"bonds_to_the_slab_Å": {"Rh1–Rh(s)": [2.79, 2.88, 2.93], "C10–Rh(s)": [2.1], "C12–Rh(s)": [2.25], "C14–Rh(s)": [2.23], "H29–Rh(s)": [1.65]}, "own_bonds_Å": {"C2–C6": 1.54, "Rh1–C9": 2.29, "C6–C9": 1.5, "C9–C10": 1.48, "C10–C12": 1.47, "C12–C14": 1.42, "Rh1–C16": 2.16, "C9–C16": 1.43, "C14–C16": 1.46, "Rh1–C18": 2.2, "Rh1–C20": 2.19, "C18–C20": 1.42, "Rh1–C22": 2.32, "C20–C22": 1.41, "C22–C24": 1.51, "C24–C27": 1.5, "Rh1–C30": 2.23, "C18–C30": 1.43, "C27–C30": 1.42}, "bader_charge_e": 0.79, "bader_charges_e": {"Rh1": 0.38, "C2": 0.03, "C6": 0.07, "C9": -0.06, "C10": -0.1, "C12": -0.09, "C14": -0.06, "C16": -0.08, "C18": -0.05, "C20": -0.06, "C22": -0.04, "C24": 0.07, "C27": -0.07, "C30": -0.12}, "work_function_eV": {"the_layer_alone": 6.81, "with_it": 5.4}, "wavenumbers_cm-1": "495i 63 64 78 87 91 114 117 140 153 160 190 201 210 215 285 318 320 336 354 382 439 463 500 551 557 581 591 625 639 759 766 775 787 790 801 838 856 862 885 896 913 918 942 947 954 957 993 1002 1014 1017 1028 1042 1088 1102 1125 1156 1163 1186 1235 1275 1280 1282 1284 1319 1348 1364 1367 1379 1409 1414 1429 1432 1444 1456 1460 1518 2883 2891 2953 2967 2973 3009 3018 3022 3045 3055 3057 3086 3105 3114 3120 3146", "to_the_nearest_spectators_Å": ["H19–O(l) 2.16", "H11–O(l) 2.22", "H29–C(l) 2.28"], "structure_Å": "Rh1 0.00 0.00 2.01; C2 3.66 -1.68 4.30; H3 3.90 -0.74 4.81; H4 3.71 -2.49 5.04; H5 4.42 -1.87 3.54; C6 2.24 -1.63 3.69; H7 1.52 -1.52 4.51; H8 2.02 -2.59 3.19; C9 2.11 -0.49 2.73; C10 2.98 -0.38 1.54; H11 3.85 -1.04 1.45; C12 3.11 1.06 1.26; H13 3.99 1.49 0.77; C14 2.28 1.80 2.15; H15 2.40 2.86 2.37; C16 1.68 0.83 3.08; H17 1.35 1.12 4.08; C18 -1.51 -1.47 2.63; H19 -1.37 -2.54 2.52; C20 -1.03 -0.78 3.78; H21 -0.44 -1.31 4.52; C22 -1.26 0.61 3.85; H23 -0.74 1.20 4.61; C24 -2.50 1.20 3.22; H25 -3.41 0.86 3.75; H26 -2.48 2.29 3.24; C27 -2.46 0.68 1.81; H28 -2.39 1.39 0.98; H29 -4.07 0.76 1.12; C30 -2.09 -0.67 1.60; H31 -2.33 -1.16 0.64; Rh(s) -0.63 -0.07 -0.85; Rh(s) 1.24 1.69 0.18; Rh(s) 1.76 -0.93 -0.08; Rh(s) -5.22 0.37 0.01; O(l) -0.05 -4.11 1.86; O(l) 5.21 -2.79 1.42; C(l) -5.35 -1.10 1.42"}}, "notes": ["Rh(EtCp)(chd)* is bound differently on the clean face (Rh to 5 Rh; C to 1 Rh (×4); C to 2 Rh), so the two faces' values are of unlike states.", "The two faces' tops are bound in unlike ways, so their difference includes a change of path.", "In RPBE the reactant lies above the free molecule at this structure, so barriers and rates from that state mean little there."], "doubts": ["Some of these results are doubtful; see the notes after them."], "notes_on_the_results": {"doubts": ["Rh(EtCp)(chd)* on the clean face has a ring that lies on the slab, and holds its Rh by only one carbon, so it's well on the way to splitting."]}, "run_times": ["a search for a fragment's layers with the learned potential PET-MAD (192 atoms): 8,826 s on 16 vCPUs (AMD EPYC).", "anneals by molecular dynamics, and relaxations with a learned potential, and not DFT (146 atoms): 90 s on one shared H100.", "relaxations with a learned potential, and not DFT (146 atoms): 2 s on one shared H100.", "rev-vdW-DF2 relaxation of a slab in our DFT code, 4 runs (146 atoms): 480 to 1,630 s each on 16 vCPUs (AMD EPYC, Intel Xeon).", "rev-vdW-DF2 single point on a slab in our DFT code, with a search for lower electronic states, 4 runs (146 to 177 atoms): 110 to 1,037 s each on 16 vCPUs (AMD EPYC, Intel Xeon).", "a search for a fragment's poses with the learned potential PET-MAD (151 atoms): 2,870 s on 16 vCPUs (Intel Xeon).", "a search for a step's saddles with the learned potential PET-MAD, 3 runs (151 to 177 atoms): 3,382 to 4,769 s each on 16 vCPUs (AMD EPYC, Intel Xeon).", "a search for a fragment's poses among spectators with the learned potential PET-MAD (177 atoms): 3,233 s on 16 vCPUs (AMD EPYC).", "rev-vdW-DF2 search for a saddle and its ends in our DFT code, with the learned potential PET-MAD choosing the steps, 3 runs (177 atoms): 3,648 to 7,370 s each on 16 vCPUs (AMD EPYC, Intel Xeon).", "r²SCAN+rVV10 single point on a slab in our DFT code, with a search for lower electronic states, 2 runs (146 to 177 atoms): 307 to 990 s each on 16 vCPUs (AMD EPYC, Intel Xeon).", "optB88-vdW single point on a slab in our DFT code, with a search for lower electronic states, 2 runs (146 to 177 atoms): 131 to 189 s each on 16 vCPUs (AMD EPYC, Intel Xeon).", "RPBE single point on a slab in our DFT code, with a search for lower electronic states, 2 runs (146 to 177 atoms): 140 to 243 s each on 16 vCPUs (Intel Xeon).", "rev-vdW-DF2 force constants of an adsorbate by finite differences in our DFT code, 6 runs (177 atoms): 1,361 to 4,999 s each on 16 vCPUs (AMD EPYC, Intel Xeon)."]}